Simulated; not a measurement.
{"formula": "HfNi15Al4", "space_group": "P4/mmm", "property": "relaxed structure and formation energy", "method": {"name": "r²SCAN", "program": "dft", "known_error": "On magnetic metals in our tests, it missed measured formation enthalpies by 0.08 eV per atom and volumes by 2% on average. Its competing phases and elements may have used any of our builds. Put on one zero, their energies agreed within 0.13 meV per atom in nine of ten, but about one magnetic run in fifty ended in another state."}, "notes": ["A learned potential took the relaxation's first steps, and DFT finished it. No distortion of lower symmetry was looked for, except any that an order of spins or orbitals brings, so the crystal may be unstable against one.", "The values with spin–orbit coupling rest on a further run, with no atom moved and the spins started along c. All the others leave it out.", "The hull is built from a list of measured and predicted phases of these elements, in the same method. Most of those were relaxed by a learned potential and then loosely by DFT, which in a few left the potential's cell as it was.", "In our tests the cohesive energies of 22 transition metals missed by 0.4 eV per atom on average, and a compound carries its elements' errors in proportion.", "The states at the Fermi level are averaged over about 0.1 eV.", "A label such as Ni1 counts that element's sites, in the structure's order.", "The formation energy is relative to hcp Hf, ferromagnetic fcc Ni and fcc Al.", "Our list of phases has no other structure of this formula, so none was compared.", "r²SCAN can give a metal moments that are too large, or that the real one lacks, and can choose the wrong order."], "caution": "Some of these results are doubtful; see the notes after them.", "structure": {"cell": {"a": 3.576, "c": 17.65}, "sites": [["Hf", "1a", 0, 0, 0], ["Ni", "1c", 0.5, 0.5, 0], ["Ni", "2e", 0, 0.5, 0.5], ["Ni", "2h", 0.5, 0.5, 0.2056], ["Ni", "2h", 0.5, 0.5, 0.4016], ["Ni", "4i", 0, 0.5, 0.1081], ["Ni", "4i", 0, 0.5, 0.3035], ["Al", "2g", 0, 0, 0.2061], ["Al", "2g", 0, 0, 0.4018]], "relaxed_in": "r²SCAN", "before_relaxation": {"source": "a calculated one from the Alexandria database", "space_group": "P4/mmm", "cell": {"a": 3.615, "c": 17.826}, "sites": [["Hf", "1a", 0, 0, 0], ["Ni", "1c", 0.5, 0.5, 0], ["Ni", "2e", 0, 0.5, 0.5], ["Ni", "2h", 0.5, 0.5, 0.2057], ["Ni", "2h", 0.5, 0.5, 0.4022], ["Ni", "4i", 0, 0.5, 0.1079], ["Ni", "4i", 0, 0.5, 0.3039], ["Al", "2g", 0, 0, 0.2062], ["Al", "2g", 0, 0, 0.4019]]}}, "values": {"formation_energy_eV_per_atom": -0.432, "energy_above_hull_meV_per_atom": 7, "cohesive_energy_eV_per_atom": 4.96, "band_gap_eV": 0.0, "states_at_fermi_level_per_eV_per_atom": 0.55, "unenhanced_sommerfeld_coefficient_mJ_per_K2_per_mol_of_atoms": 1.3, "density_g_per_cm3": 8.58, "volume_Å3_per_atom": 11.29, "magnetic_order": "ferromagnetic", "kind_of_order_is_decided_in_this_method": false, "net_moment_μB_per_formula_unit": 3.4, "formation_energy_with_spin_orbit_eV_per_atom": -0.434, "band_gap_with_spin_orbit_eV": 0.0, "states_at_fermi_level_with_spin_orbit_per_eV_per_atom": 0.56, "dimensions_of_bonding": 3, "is_polar": false, "nearest_neighbours_Å": {"Ni–Al": 2.48, "Ni–Ni": 2.48, "Hf–Ni": 2.53}, "neighbours": {"Hf": "12 Ni (4 at 2.53 and 8 at 2.62 Å) [cuboctahedron]", "Ni1": "4 Hf at 2.53 Å and 8 Ni at 2.62 Å [cuboctahedron]", "Ni2 and Ni6": "4 Al at 2.48 to 2.49 Å and 8 Ni at 2.49 to 2.53 Å [cuboctahedron]", "Ni3 and Ni4": "8 Ni at 2.48 to 2.49 Å and 4 Al at 2.53 Å [cuboctahedron]", "Ni5": "8 Ni (2 at 2.48, 4 at 2.53 and 2 at 2.62 Å), 2 Al at 2.49 Å and 2 Hf at 2.62 Å [cuboctahedron]", "Al1 and Al2": "12 Ni at 2.48 to 2.53 Å [cuboctahedron]"}, "shortest_distances_of_other_pairs_Å": {"Al–Al": 3.45, "Hf–Hf": 3.58, "Hf–Al": 3.64}, "lowest_mixture_of_other_formulas": [{"formula": "Ni3Al", "space_group": "Pm-3m", "share_of_atoms": 0.8, "formation_energy_eV_per_atom": -0.424, "structure_is_from": "the Materials Project"}, {"formula": "HfNi3", "space_group": "P6_3/mmc", "share_of_atoms": 0.2, "formation_energy_eV_per_atom": -0.501}], "energy_above_that_mixture_meV_per_atom": 7}, "notes_on_the_results": {"notes": ["The relaxed crystal is itself among the listed phases, one from Alexandria.", "The magnetic order is undecided, since the lowest states are too close to rank with confidence."]}, "run_times": {"relaxation_and_ground_state": ["The learned potential PET-OMat, first guess at the structure, which DFT may not use (20 atoms): 10 s on 4 vCPUs (AMD EPYC).", "r²SCAN single point, 20 runs (20 atoms): from 18 s (50 k-points, spin-polarised) to 4.3 min (144 k-points, spin-polarised, light settings) on 4 vCPUs, summing to 21 min.", "r²SCAN single point, 15 runs (spin-polarised): from 12 s (20 atoms, 196 k-points, light settings) to 88 s (40 atoms, 98 k-points, light settings) on 16 vCPUs, summing to 11 min.", "r²SCAN relaxation (20 atoms, 256 k-points, spin-polarised, 5 steps): 38 s on 16 vCPUs (AMD EPYC).", "r²SCAN single point, 12 runs (40 atoms, spin-polarised, light settings): from 2.1 min (72 k-points) to 15 min (98 k-points) on 16 vCPUs (AMD EPYC), summing to 74 min.", "r²SCAN single point with band energies (20 atoms, 968 k-points, bands at 124 k-points, spin-polarised): 54 s on 16 vCPUs (AMD EPYC).", "r²SCAN single point with density of states (20 atoms, 98 k-points, 784-point k-mesh for the density of states, spin-polarised): 20 s on 16 vCPUs (AMD EPYC).", "r²SCAN+SOC single point with density of states (20 atoms, 98 k-points, 784-point k-mesh for the density of states): 97 s on 16 vCPUs (AMD EPYC).", "Together these used 25 vCPU-hours."]}}